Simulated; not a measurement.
{"formula": "Nb2Pd3Se8", "space_group": "Pbam", "property": "point defect", "of": {"defect": "Se vacancy", "site": ["Se", "4h", 0.0672, 0.3756, 0.5]}, "method": {"name": "HSE06 supercell at one k-point, with the atoms held where r²SCAN left them after a search in PBEsol, and corrected for its size", "program": "VASP 6.6.1, with our DFT code for the band gap and the permittivities, and pydefect 0.10.1 for the correction", "known_error": "Seven anion vacancies' levels were 0.5 eV from measured ones on average."}, "structure": {"cell": {"a": 11.029, "b": 15.384, "c": 3.592}, "sites": [["Pd", "2a", 0, 0, 0], ["Pd", "4g", 0.1398, 0.2776, 0], ["Nb", "4h", 0.2, 0.8776, 0.5], ["Se", "4g", 0.0316, 0.8427, 0], ["Se", "4g", 0.2227, 0.0011, 0], ["Se", "4h", 0.0672, 0.3756, 0.5], ["Se", "4h", 0.2341, 0.7131, 0.5]], "relaxed_in": "r²SCAN", "starting_structure": "a calculated one from the Materials Project"}, "values": {"host_band_gap_eV": 1.01, "stable_charges": [1, 0], "transition_levels": [{"charges": "+1/0", "above_valence_band_eV": 0.31, "below_conduction_band_eV": 0.69}]}, "ground_state": {"method": "r²SCAN", "program": "our DFT code", "energy_above_hull_meV_per_atom": 0, "magnetic_order": "none"}, "notes_on_the_results": {"notes": ["Charges from +2 to −2 were calculated, in a supercell of 78 atoms whose images lie 10.8 Å apart. There, at one mean-value k-point, away from Γ, VASP relaxed eleven defect structures with PBEsol, and then, with r²SCAN, the best at each charge that the defect held. A relaxation stops, often at its first step in the second functional, once it is predicted to gain under 4 meV more in the first or 8 meV in the second, and that gain is counted. One that runs out of steps may have up to 50 meV left. The size correction (after Kumagai and Oba) uses a static permittivity of 12.9 to 19.2 by axis. Of three sites it is on the one that is lowest at a charge of +2, by 0.13 and 0.79 eV in PBEsol. Its other charges were started only there, and on another site its levels may differ. Of the four sites that Se has, only three were calculated.", "VASP then ran HSE06 on four of the defect's structures and on the perfect cell, with the atoms held. Those are the states that were stable in r²SCAN or might become so, and the hybrid hasn't tested any other charge. The valence-band top is the perfect cell's highest level, moved by r²SCAN's step from its k-point to the true top, and the gap of 1.0 eV is HSE06's by our DFT code.", "As the Fermi level rises through the gap, the defect's charge goes from +1 to 0. (+1/0) lies 0.31 eV above the valence-band top and 0.69 eV below the conduction-band bottom. No negative state was found to be stable in the gap (though the crossing (0/−1) lies only 0.19 eV inside the conduction band).", "Counting from the valence-band top, the study from r²SCAN's energies, in the same gap, has (+1/0) at 0.32 eV.", "At a charge of +1, with one unpaired electron and 70% of the atoms' spin on two Pd, one Nb and three Se, its 2 nearest Pd (at first 2.48 Å away) move by under 0.05 Å on average, and its nearest Nb (at first 2.57 Å away) moves about 0.15 Å outwards. At a charge of 0, its 2 nearest Pd (at first 2.48 Å away) move by under 0.05 Å on average, and its nearest Nb (at first 2.57 Å away) moves about 0.1 Å outwards.", "The remaining notes are on the crystal's structure and ground state.", "At its size, the gap in r²SCAN is typically 20 to 40% too narrow, by our tests, and can be under half the real one."]}, "run_times": {"this_property": ["Our DFT code, r²SCAN single point (26 atoms, 20 k-points): 37 s on 4 vCPUs (Intel Xeon).", "Our DFT code, HSE06 single point with band energies (26 atoms, 24 k-points, bands at 4 k-points): 7.4 min on 32 vCPUs (Intel Xeon).", "Our DFT code, HSE06 single point (26 atoms, 24 k-points): 7.0 min on 32 vCPUs (Intel Xeon).", "Our DFT code, r²SCAN single point with band energies (26 atoms, 32 k-points, bands at 4 k-points): 84 s on 4 vCPUs (Intel Xeon).", "Our DFT code, r²SCAN DFPT Γ-point phonons, permittivity and Born charges with their ground state (26 atoms, 72 k-points, further k-points of its own for the field's response): 11 min on 16 vCPUs (Intel Xeon).", "pydefect, finite-size charge corrections, 16 runs: 2 to 3 s each on 4 vCPUs, summing to 39 s.", "Its runs, timed or not, include those on the perfect crystal, and the semilocal search for the defect's structures."]}}